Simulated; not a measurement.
{"formula": "AgInW2O8", "space_group": "P2/c", "property": "elastic stiffness", "method": {"name": "r²SCAN, from the stresses under strains of about 1% with the atoms relaxed, at 0 K", "program": "dft", "known_error": "In our tests of r²SCAN on semiconductors and insulators without moments, the bulk modulus was typically 6% from the measured one (167 crystals), and the shear modulus 4%, mostly too high (57)."}, "notes": ["The constants are the independent ones, in Voigt's notation, with x along a and y in the plane of a and b.", "The first three moduli are a polycrystal's, as Hill's means of Reuss's and Voigt's bounds, and they give the sound speeds and the Debye temperature. The hydrostatic bulk modulus is a single crystal's, in the limit of zero pressure. The minimum conductivity is Cahill's estimate of what vibrations alone would carry in the same solid fully disordered, at high temperature, and isn't the crystal's.", "An elastically stable crystal can still have unstable vibrations.", "The values leave out spin–orbit coupling.", "The remaining notes are on the crystal's structure and ground state.", "r²SCAN puts Cu's and Ag's filled d levels too high, so such a compound's gap is typically 0.8 to 1.5 eV too narrow, and can close."], "values": {"bulk_modulus_GPa": 112, "shear_modulus_GPa": 38.8, "young_modulus_GPa": 104, "poisson_ratio": 0.34, "elastically_stable": true, "elastic_constants_GPa": {"C11": 157, "C12": 82.5, "C13": 90.1, "C22": 148, "C23": 76.6, "C33": 219, "C44": 59.1, "C55": 34.8, "C66": 24.0, "C15": 0.0, "C25": -7.4, "C35": 4.2, "C46": -10.1}, "density_g_per_cm3": 7.89, "hydrostatic_bulk_modulus_GPa": 110, "bulk_modulus_bounds_GPa": [110, 114], "shear_modulus_bounds_GPa": [35.7, 41.9], "universal_anisotropy_index": 0.89, "bulk_over_shear_modulus": 2.88, "young_moduli_along_x_y_z_GPa": [98.4, 97.5, 158], "linear_compressibilities_along_x_y_z_per_TPa": [3.18, 4.08, 1.82], "longitudinal_sound_speed_km_per_s": 4.55, "transverse_sound_speed_km_per_s": 2.22, "mean_sound_speed_km_per_s": 2.49, "debye_temperature_K": 319, "minimum_lattice_thermal_conductivity_W_per_m_K": 0.92}, "structure": {"cell": {"a": 10.271, "b": 5.84, "c": 5.039, "beta": 90.84}, "sites": [["Ag", "2e", 0, 0.186, 0.25], ["In", "2f", 0.5, 0.1858, 0.25], ["W", "4g", 0.2597, 0.3223, 0.7549], ["O", "4g", 0.1476, 0.1319, 0.6197], ["O", "4g", 0.1714, 0.4051, 0.0622], ["O", "4g", 0.369, 0.3961, 0.4514], ["O", "4g", 0.3847, 0.1234, 0.8963]], "relaxed_in": "r²SCAN", "starting_structure": "a calculated one from the Materials Project"}, "ground_state": {"method": "r²SCAN", "program": "dft", "energy_above_hull_meV_per_atom": 0, "magnetic_order": "none"}, "run_times": {"this_property": ["r²SCAN relaxation in a fixed cell for the elastic constants, 9 runs (24 atoms, 64 k-points): from 10 s (1 step) to 41 s (7 steps) on 16 vCPUs (AMD EPYC), summing to 4.4 min."]}}